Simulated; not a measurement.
{"formula": "CoSn3", "space_group": "Cmce", "property": "dilute substitutional solute", "of": {"solute": "Ni"}, "method": {"name": "r²SCAN supercell, relaxed in a fixed cell and corrected for its strain", "program": "dft", "known_error": "In pure non-magnetic metals, plain r²SCAN missed 22 measured heats of solution by 0.13 eV on average and up to 0.5, 32 changes of volume by 0.6 Å³ and up to 3.8, with transition metals' the worst, and 18 bindings with a vacancy by 0.07 eV and up to 0.2, and all three heats at saturation were 0.3 to 0.7 eV too high; no compound was checked; no magnet was checked in this functional."}, "notes": ["One atom of Ni took the place of one of Co or Sn in an antiferromagnetic supercell of 64 atoms that repeats every 8.9 Å, and the atoms were relaxed in the fixed cell. Each of three unlike sites was calculated.", "An element's sites are numbered in the order in which the structure lists them.", "The values leave out spin–orbit coupling.", "The remaining notes are on the crystal's structure and ground state.", "r²SCAN puts the magnetic metals Cr, Fe and Co too low in energy beside many of their compounds, so one that has been made can seem unstable, most of all where that element is among its competing phases. r²SCAN puts grey tin, the reference for Sn, about 0.1 eV per atom too far below white tin, the metal (against the real difference in Mehl et al., arXiv:2010.07168). So a metal's formation energy can be about 0.1 eV too high for each Sn atom, as our fit to measured intermetallics also finds, with a wide scatter. That changes its energy above the hull only where elemental Sn is a competing phase.", "r²SCAN can give a metal moments that are too large, or that the real one lacks, and can choose the wrong order."], "values": {"replaces": "Co", "heat_of_solution_from_its_element_eV": -0.41, "chemical_potential_of_the_replaced_atom_for_that_heat_from_its_element_eV": 0.0, "heat_of_solution_at_saturation_eV": 0.01, "change_of_volume_Å3_per_solute_atom": -1.9, "solute_moment_μB": 0.1}, "structure": {"cell": {"a": 17.213, "b": 6.259, "c": 6.277}, "sites": [["Co", "8d", 0.0789, 0, 0], ["Sn", "8f", 0, 0.162, 0.3386], ["Sn", "16g", 0.1652, 0.2036, 0.7046]], "relaxed_in": "r²SCAN", "starting_structure": "a calculated one from the Materials Project"}, "ground_state": {"method": "r²SCAN", "program": "dft", "energy_above_hull_meV_per_atom": 92, "magnetic_order": "antiferromagnetic"}, "notes_on_the_results": {"notes": ["Its heat of solution on Co is −0.41 eV, counted from ferromagnetic fcc Ni (space group Fm-3m), so dissolving it gives off heat. By these energies the host lies above a mixture of other phases, and so can't grow in equilibrium. The conditions that those would set stand in for its growth, with a chemical potential, counted from the element at 0 K, of 0.00 eV for Co. The heat would be 0.42 eV on Sn2 and 0.93 eV on Sn1. At saturation the heat on Co is 0.01 eV, with chemical potentials, counted from the elements at 0 K, of −0.42 eV for Ni and 0.00 eV for Co, in equilibrium with elemental Co, elemental Sn and solid NiSn. With little or no cost even then, it may dissolve far beyond the dilute limit, or form a compound that isn't listed. The host lies 92 meV per atom above its competing phases of other formulas, and is taken as level with them for the chemical potentials, which is a convention: setting them by the host and some of those phases could move a heat by many times that much.", "With the Ni on Co, relaxing moves the nearest atoms: 8 Sn by 0.02 Å outwards; 1 Co by 0.02 Å inwards. The Ni ends 0.03 Å off the site, and as nearest neighbours has 8 Sn at 2.71 to 2.74 Å and 1 Co at 2.72 Å. By the cell's stress and the host's bulk modulus, each atom of Ni would shrink the crystal by 1.9 Å³, or 9% of a mean atom's volume. The Ni has a moment of 0.13 μB. A real solute's may fluctuate or be screened, which this calculation can't show, and its size and heat depend on it. The cell has a net moment of 0.40 μB, against the solute's.", "On Sn2 the Ni would change the volume by −6.3 Å³, ends 0.51 Å off the site, has next to no moment, and has 6 Sn at 2.67 Å and 2 Co at 2.77 to 2.80 Å. On Sn1 it would change the volume by −9.9 Å³, has next to no moment, and has 5 Sn at 2.67 to 2.97 Å and 4 Co at 2.70 Å.", "No site between the atoms was calculated. Each cell was relaxed again after the Ni had been pushed 0.3 Å off its place, so that no symmetry could hold it. That gained no more than 0.02 eV. A lower form may still have been missed. Zero-point motion and the entropy of vibrations are left out."]}, "run_times": {"this_property": ["Choice of a supercell: 3 s on 16 vCPUs (AMD EPYC).", "r²SCAN single point (32 atoms, 200 k-points, spin-polarised): 81 s on 16 vCPUs (AMD EPYC).", "r²SCAN single point, 14 runs (spin-polarised): from 84 s (32 atoms, 200 k-points) to 13 min (64 atoms, 100 k-points) on 16 vCPUs (AMD EPYC), summing to 88 min.", "r²SCAN relaxation in a fixed cell, 9 runs (64 atoms, 16 k-points, spin-polarised): from 3.7 min (4 steps) to 11 min (10 steps) on 16 vCPUs (AMD EPYC), summing to 56 min.", "Together these used 39 vCPU-hours.", "Its runs, timed or not, include those on the perfect crystal, but not any shared ones behind its elements' energies and its competing phases."]}}